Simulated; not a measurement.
{"formula": "YW2Fe10", "space_group": "Immm", "property": "magnetic ground state among collinear orders", "method": {"name": "r²SCAN", "program": "dft", "known_error": "On metals of V to Ni other than oxides and halides in our tests, it told rightly whether a magnet has a net moment or is an antiferromagnet in 82 of 96, made strong magnets' net moments 14% too large on average, and gave moments to 13 of 22 that have no magnetic order. Its competing phases and elements may have used any of our builds. Put on one zero, their energies agreed within 0.13 meV per atom in nine of ten, but about one magnetic run in fifty ended in another state."}, "notes": ["The moments are spins alone, and a site's is that within a sphere whose radius is about 0.4 of its atom's shortest bond.", "A label such as Fe1 counts that element's sites, in the structure's order.", "The values with spin–orbit coupling rest on a further run, with no atom moved and the spins started along c. All the others leave it out.", "Moments that are too large can reverse the polarisation's sign, as they do in iron.", "r²SCAN puts the magnetic metals Cr, Fe and Co too low in energy beside many of their compounds, so one that has been made can seem unstable, most of all where that element is among its competing phases.", "In our tests r²SCAN made most magnetic metals' net moments too large, a few by over half. A weak moment can be several times too large, and even a large one may not be real."], "caution": "Some of these results are doubtful; see the notes after them.", "structure": {"cell": {"a": 4.804, "b": 8.665, "c": 8.541}, "sites": [["Y", "2a", 0, 0, 0], ["W", "4g", 0, 0.3579, 0], ["Fe", "4h", 0, 0.2712, 0.5], ["Fe", "4i", 0, 0, 0.3567], ["Fe", "4j", 0.5, 0, 0.2108], ["Fe", "8k", 0.25, 0.25, 0.25]], "relaxed_in": "r²SCAN", "starting_structure": "a calculated one from the Materials Project"}, "values": {"magnetic_order": "ferromagnetic", "kind_of_order_is_decided_in_this_method": true, "net_moment_μB_per_formula_unit": 23.21, "magnetisation_T": 1.52, "site_moments_μB": {"Y": -0.3, "W": -0.38, "Fe1": 2.57, "Fe2": 2.95, "Fe3": 2.86, "Fe4": 2.45}, "spin_polarisation_at_fermi_level_percent": -8, "with_spin_orbit": {"sizes_of_spin_moments_μB": {"Y": 0.3, "W": 0.37, "Fe": {"from": 2.44, "to": 2.95}}, "net_spin_moment_μB_per_formula_unit": 23.2}, "without_it_on_the_same_k_points": {"sizes_of_spin_moments_μB": {"Y": 0.3, "W": 0.38, "Fe": {"from": 2.44, "to": 2.95}}, "net_spin_moment_μB_per_formula_unit": 23.18}, "list_of_orders": [{"order": "parallel spins", "energy_meV_per_magnetic_atom": 0}, {"order": "spins opposed in none of the Fe4–Fe4 pairs at 2.40 Å, none of the Fe2–Fe2 pairs at 2.45 Å, all of the Fe3–Fe4 pairs at 2.50 Å, none of the Fe2–Fe4 pairs at 2.64 Å and none of the Fe4–Fe4 pairs at 4.27 Å", "energy_meV_per_magnetic_atom": 164}, {"order": "spins opposed in none of the Fe4–Fe4 pairs at 2.40 Å, none of the Fe2–Fe2 pairs at 2.45 Å, none of the Fe3–Fe4 pairs at 2.50 Å, all of the Fe2–Fe4 pairs at 2.64 Å and none of the Fe4–Fe4 pairs at 4.27 Å", "energy_meV_per_magnetic_atom": 173}, {"order": "spins opposed in all of the Fe4–Fe4 pairs at 2.40 Å, none of the Fe2–Fe2 pairs at 2.45 Å, half of the Fe3–Fe4 pairs at 2.50 Å, half of the Fe2–Fe4 pairs at 2.64 Å and all of the Fe4–Fe4 pairs at 4.27 Å", "energy_meV_per_magnetic_atom": 199}]}, "ground_state": {"method": "r²SCAN", "program": "dft", "energy_above_hull_meV_per_atom": 84}, "notes_on_the_results": {"notes": ["By their coarse meshes of k-points, the list's energies can be several meV off.", "The polarisation is averaged over about 0.1 eV, and is negative since it favours the minority spin.", "The opposed moments on Y and W are too small to count in the order's name, and over 0.5 μB they would make it ferrimagnetic.", "This is the lowest state found from 24 collinear starts. The list's distances and energies, per Fe, are from rougher runs with fewer k-points, on the structure relaxed from parallel spins. With the two compared states relaxed and with the full k-points, the best other state lies 158 meV per Fe higher. The list leaves out further states, from +197 up."]}}